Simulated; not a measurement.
{"formula": "SrNiRhSb2", "space_group": "P4/nmm", "property": "plasma frequency and Fermi velocity", "method": {"name": "r²SCAN", "program": "The DFT code and BoltzTraP2 26.3.1", "known_error": "In our tests on 28 metals, its plasma frequencies missed the measured ones by 13% in the median and were mostly too high, most of all in the magnets Fe and FeSn, at 1.7 and 2.6 times the measured."}, "notes": ["BoltzTraP2 interpolated the bands from 252 irreducible k-points. The sums over the Fermi surface are at 300 K, without spin–orbit coupling. The plasma frequency is Drude's, unscreened. All electrons are taken to have one mean free path λ, which isn't calculated. Correlations that make electrons heavier are left out."], "structure": {"origin_choice": 2, "cell": {"a": 4.566, "c": 10.343}, "sites": [["Sr", "2c", 0.25, 0.25, 0.2413], ["Ni", "2a", 0.75, 0.25, 0], ["Rh", "2c", 0.25, 0.25, 0.625], ["Sb", "2b", 0.75, 0.25, 0.5], ["Sb", "2c", 0.25, 0.25, 0.8827]], "relaxed_in": "r²SCAN", "starting_structure": "a calculated one from the Open Quantum Materials Database"}, "values": {"plasma_frequency_eV": 4.39, "rms_fermi_velocity_1e5_m_per_s": 5.53, "resistivity_times_mean_free_path_1e-16_ohm_m2": 14.9, "lowest_plasma_frequency_eV": 2.98, "highest_plasma_frequency_eV": 4.94, "resistivity_times_mean_free_path_along_best_axis_1e-16_ohm_m2": 11.7, "resistivity_times_mean_free_path_along_worst_axis_1e-16_ohm_m2": 31.9}, "ground_state": {"method": "r²SCAN", "program": "dft", "energy_above_hull_meV_per_atom": 21, "magnetic_order": "none"}, "notes_on_the_results": {"notes": ["The plasma frequency is 4.94 eV in the ab plane and 2.98 along c, with a root mean square of 4.39. On their own k-mesh, these sums have 0.52 states per eV and atom at the Fermi level.", "The resistivity times λ is 11.7 × 10⁻¹⁶ Ω m² in the ab plane and 31.9 along c, with a harmonic mean of 14.9.", "The remaining notes are on the crystal's structure and ground state.", "The crystal lies 21 meV per atom above another structure of this formula, one from OQMD in space group P4/nmm too but with its atoms arranged differently."]}, "run_times": {"this_property": ["r²SCAN single point with band energies (10 atoms, 196 k-points, bands at 50 k-points): 27 s on 4 vCPUs (Intel Xeon).", "r²SCAN single point with band energies, 4 runs (10 atoms, 196 k-points): from 8 s (bands at 252 k-points) to 22 s (bands at 320 k-points) on 16 vCPUs, summing to 66 s.", "BoltzTraP2, band interpolation and Boltzmann transport, 3 runs (10 atoms): from 3 s (6 bands, 50 irreducible k-points) to 5 s (7 bands, 252 irreducible k-points) on 4 vCPUs (AMD EPYC), summing to 12 s.", "Together these used 20 vCPU-minutes."]}}